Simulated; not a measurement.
{"formula": "Tb7RhI12", "space_group": "R-3", "property": "point defect", "of": {"defect": "O on I's site", "site": ["I", "18f", 0.0507, 0.1817, 0.8401]}, "method": {"name": "r²SCAN+rVV10 supercell at one k-point, searched from several starting structures in PBEsol, corrected for its size, and set against HSE06's band edges", "program": "VASP 6.6.1, with our DFT code for the band edges and the permittivity, our DFT code for the search for higher spins, and pydefect 0.10.1 for the correction", "known_error": "Twenty-four acceptors' levels were 0.26 eV from measured ones on average, and mostly too deep; formation energies were 0.5 eV off for Schottky and Frenkel pairs, nearly all in halides, and a like calculation of neutral oxygen vacancies was 0.8 eV off."}, "notes": ["The competing phases have Tb only as trivalent, so a real phase with another valence could raise the defect's least cost.", "I₂ and O₂ are taken as no richer than at 1000 K and 1 bar, and all else is at 0 K.", "Only the nearest neighbours are listed, so longer bonds may be left out.", "The remaining notes are on the crystal's structure and ground state.", "Tb is calculated as trivalent, with its 4f electrons held in the core, so their moment and levels are left out. Its PAW file is pslibrary's, regenerated with an added f projector that was set by agreement with VASP.", "The ground state's values with spin–orbit coupling are our DFT code's without it, plus the changes that VASP finds in r²SCAN, since our DFT code can't add it with our PAW files that hold 4f electrons in the core."], "caution": "Some of these results are doubtful; see the notes after them.", "values": {"host_band_gap_eV": 0.45, "stable_charges": null, "transition_levels": [{"charges": "0/-1", "above_valence_band_eV": null, "below_conduction_band_eV": null}], "formation_energy_with_fermi_level_at_valence_band_top_eV": {"0": null, "-1": 1.37}, "formation_energy_with_fermi_level_in_mid_gap_eV": 1.14, "growth_for_these_energies": {"favours_the_defect": "most", "chemical_potentials_from_elements_at_0_K_eV": {"O": -6.68, "I": -1.97}, "in_equilibrium_with": ["solid Tb₆RhI₁₀ (structure by analogy)", "solid TbOI (structure by analogy)"]}}, "structure": {"cell": {"a": 15.436, "c": 10.733}, "sites": [["Tb", "3a", 0, 0, 0], ["Tb", "18f", 0.0442, 0.16, 0.3591], ["Rh", "3b", 0, 0, 0.5], ["I", "18f", 0.016, 0.5876, 0.16], ["I", "18f", 0.0507, 0.1817, 0.8401]], "relaxed_in": "r²SCAN+rVV10", "starting_structure": "a calculated one from the Materials Project"}, "ground_state": {"method": "r²SCAN+rVV10", "program": "our DFT code", "energy_above_hull_meV_per_atom": 0, "magnetic_order_without_4f_moments": "none"}, "notes_on_the_results": {"notes": ["Charges from +1 to −1 were calculated, in a supercell of 60 atoms whose images lie 10.7 Å apart. There, at one mean-value k-point, away from Γ, VASP relaxed nine defect structures with PBEsol, and then, with r²SCAN+rVV10, the best at each charge that the defect held. A relaxation stops, often at its first step in the second functional, once it is predicted to gain under 4 meV more in the first or 8 meV in the second, and that gain is counted. One that runs out of steps may have up to 50 meV left. The size correction (after Kumagai and Oba) uses a static permittivity of 10.1 to 18.6 by axis, from our DFT code's perturbation theory with r²SCAN. That functional gives this crystal a direct gap of only 0.19 eV, so the permittivity is a rough one, from a coarse k-mesh that avoids the points of high symmetry. Of two sites it is on the one that is lowest at a charge of −1, by 1.31 eV in PBEsol. Its other charges were started only there, and on another site its levels may differ.", "Aligned by the mean electrostatic potential, HSE06's valence-band top lies 0.13 eV below r²SCAN+rVV10's, and its conduction-band bottom 0.18 eV above r²SCAN+rVV10's, whose gap is 0.14 eV with the supercell's settings. These values leave out spin–orbit coupling, which hardly changes the ground state's gap. The 4f electrons of Tb are held in the core, so any band edge, level or trapping that they would bring is left out. Unless it is said below, a deep level stays put while those edges move, so its depth changes by that edge's shift.", "The level (0/−1) isn't settled: at a charge of 0, not every starting structure settled in the search for a distortion that traps its hole. It isn't known whether the defect can turn positive.", "At a charge of −1, it has 3 Tb at 2.09 to 2.27 Å, where I had 3 Tb at 3.04 to 3.20 Å, and lies 1.2 Å off the site.", "Where a closed shell's last filled and first empty orbitals lay close in energy and were at least partly localised, our DFT code relaxed it in r²SCAN+rVV10 both without spin and as a triplet. For the charge of −1, where they lay 0.12 eV apart, the triplet puts an electron into the conduction band, and so isn't counted as a state of the defect; its total energy is 0.01 eV higher than the closed shell's. With the true, wider gap the defect might hold such a triplet, so the spin at −1 is unsure in r²SCAN+rVV10. No state with opposed spins and no net moment was sought.", "This method gives each carrier all of its band edge's move from r²SCAN to HSE06, or none of it, though a carrier may really take a part. Carriers in a wide orbital are given all of it, which raises the calculated state by 0.3 eV at a charge of +1, and may be too much. So the energy at a charge of +1 turns on that, and isn't settled. That leaves the list of stable charges and the level (0/−1) unsettled.", "These further numbers aren't settled. A state at a charge of 0 isn't counted, since a carrier might trap itself more deeply. If it is counted, then by r²SCAN+rVV10's own states, at +1, 0 and −1, (0/−1) lies 0.09 eV below the conduction-band bottom. The formation energy in mid-gap is then 1.00 eV, under the conditions of growth that favour the defect most.", "These numbers aren't settled, and are only for information. The charges that came out stable are 0 and −1. With the Fermi level at the valence-band top, the formation energy came out at 1.27 eV at a charge of +1 and 1.27 eV or less at 0. A bound isn't a run's energy, but that of the next charge with a weakly bound carrier added.", "The remaining notes are on the crystal's structure and ground state.", "The ground state's band edges weren't searched for again with spin–orbit coupling, so its gap with that may be too wide.", "In r²SCAN+rVV10, a gap as narrow as this crystal's is often half the real one, or less."]}, "run_times": {"this_property": ["Our DFT code, r²SCAN single point (20 atoms, 3×3×3 k-mesh): 43 s on 4 vCPUs (Intel Xeon).", "Our DFT code, r²SCAN single point (20 atoms, 4×4×4 k-mesh): 16 s on 16 vCPUs (Intel Xeon).", "Our DFT code, r²SCAN single point with band energies, 3 runs (20 atoms, 28 k-points): from 14 s (bands at 15 k-points) to 22 s (bands at 46 k-points) on 16 vCPUs (AMD EPYC), summing to 55 s.", "Our DFT code, r²SCAN single point with band energies (20 atoms, 3×3×3 k-mesh, bands at 4 k-points): 22 s on 4 vCPUs (Intel Xeon).", "Our DFT code, HSE06 single point with band energies, 2 runs (20 atoms, 3×3×3 k-mesh): 8.9 min (bands at 4 k-points) and 14 min (bands at 9 k-points) on 32 vCPUs (Intel Xeon).", "Our DFT code, HSE06 single point (20 atoms, 3×3×3 k-mesh): 2.7 min on 32 vCPUs (Intel Xeon).", "Our DFT code, r²SCAN DFPT permittivity and Born charges with their ground state (20 atoms, 3×3×3 k-mesh): 8.7 min on 16 vCPUs (AMD EPYC).", "Our DFT code, r²SCAN DFPT Γ-point phonons with their ground state (20 atoms, 3×3×3 k-mesh): 59 min on 16 vCPUs (Intel Xeon).", "pydefect, finite-size charge corrections, 10 runs: 2 to 3 s each on 4 vCPUs, summing to 24 s.", "Our DFT code, r²SCAN+rVV10 relaxation of a supercell's atoms, to compare its spins (60 atoms, 1 k-point, 3 steps): 6.7 min on 4 vCPUs (Intel Xeon).", "Our DFT code, r²SCAN+rVV10 relaxation of a supercell's atoms, to compare its spins (60 atoms, 1 k-point, spin-polarised, 4 steps): 2.9 min on 16 vCPUs (Intel Xeon).", "Its runs, timed or not, include those on the perfect crystal, and any on an element, but not those behind its hull of competing phases."]}}